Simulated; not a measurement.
{"formula": "PdAg4Au7", "space_group": "P-1", "property": "Mössbauer parameters", "of": {"nucleus": "197Au"}, "method": {"name": "r²SCAN", "program": "dft", "known_error": "Those of linear gold(I) were 11 to 38% too small, and those of square-planar gold(III) up to 1.9 mm/s off, most of all where the measured one is near zero."}, "notes": ["Spin–orbit coupling is left out, which can move the gradients at and beside Au. In our tests it moved some heavy elements' by next to nothing, and Bi's in Bi₂Se₃ by over half."], "caution": "Some of these results are doubtful; see the notes after them.", "structure": {"cell": {"a": 5.003, "b": 5.818, "c": 7.645, "alpha": 79.05, "beta": 70.93, "gamma": 89.91}, "sites": [["Pd", "1a", 0, 0, 0], ["Ag", "2i", 0.0001, 0.1661, 0.3328], ["Ag", "2i", 0.4988, 0.4166, 0.3339], ["Au", "1c", 0, 0.5, 0], ["Au", "2i", 0.0006, 0.6677, 0.3333], ["Au", "2i", 0.4949, 0.0821, 0.6671], ["Au", "2i", 0.4997, 0.2477, 1]], "relaxed_in": "r²SCAN", "starting_structure": "a calculated one from the Alexandria database"}, "values": {"sites": {"Au1": {"isomer_shift_mm_per_s": null, "quadrupole_splitting_mm_per_s": 0.82, "Vzz_1e21_V_per_m2": 7.4, "asymmetry": 0.55, "Vzz_axis": "at 31° to its shortest bond (to Ag)"}, "Au2": {"isomer_shift_mm_per_s": null, "quadrupole_splitting_mm_per_s": -0.59, "Vzz_1e21_V_per_m2": -5.25, "asymmetry": 0.59, "Vzz_axis": "along its bonds to Au and Pd"}, "Au3": {"isomer_shift_mm_per_s": null, "quadrupole_splitting_mm_per_s": -0.39, "Vzz_1e21_V_per_m2": -3.4, "asymmetry": 0.74, "Vzz_axis": "at 82° to its shortest bond (to Ag)"}, "Au4": {"isomer_shift_mm_per_s": null, "quadrupole_splitting_mm_per_s": 0.48, "Vzz_1e21_V_per_m2": 4.42, "asymmetry": 0.34, "Vzz_axis": "at 87° to its shortest bond (to Pd)"}}}, "ground_state": {"method": "r²SCAN", "program": "dft", "energy_above_hull_meV_per_atom": 0, "magnetic_order": "none"}, "notes_on_the_results": {"notes": ["The parameters are for atoms at rest. Velocities are for the γ ray of 77.3 keV. The splitting has the sign of eQVzz, for the ground level's tabulated quadrupole moment Q of +547 mb (Stone, IAEA, INDC(NDS)-0833, 2021). A site's number counts its element's sites in the structure's order.", "At Au1 the isomer shift comes out as +0.12 mm/s.", "At Au2 the isomer shift comes out as +0.37 mm/s.", "At Au2, a coarser mesh of k-points changes the quadrupole splitting by 0.05 mm/s.", "At Au3 the isomer shift comes out as +0.33 mm/s.", "At Au3, a coarser mesh of k-points changes the quadrupole splitting by 0.05 mm/s.", "At Au4 the isomer shift comes out as −0.01 mm/s.", "At Au4, a coarser mesh of k-points changes the quadrupole splitting by 0.04 mm/s.", "By Löwdin's projections in the DFT code, Au1's d orbitals hold 9.78 electrons, and dxy + dx²−y² − (dxz + dyz)/2 − dz² is −0.01, with z along the axis of Vzz; Au2's d orbitals hold 9.79 electrons, and dxy + dx²−y² − (dxz + dyz)/2 − dz² is +0.01, with z along the axis of Vzz; Au4's d orbitals hold 9.78 electrons, and dxy + dx²−y² − (dxz + dyz)/2 − dz² is 0.00, with z along the axis of Vzz. These counts move charge from anions to cations, so they compare only between sites with like neighbours, and to about 0.03 electron. A positive imbalance makes Vzz more positive, but uneven p orbitals, which aren't counted, often outweigh it.", "The isomer shift is against a source in Pt, from the density at the nucleus by a straight line that is fitted to the measured shifts of 12 sites. It misses those by nearly a fifth of their range, so the shift isn't given as a value."]}, "run_times": {"this_property": ["r²SCAN single point with electric field gradients (12 atoms, 1,050 k-points): 68 s on 16 vCPUs (Intel Xeon).", "r²SCAN single point with electric field gradients on a coarser k-mesh as a check (12 atoms, 480 k-points): 56 s on 16 vCPUs (Intel Xeon).", "r²SCAN single point (12 atoms, 480 k-points): 48 s on 16 vCPUs (AMD EPYC).", "Together these used 46 vCPU-minutes."]}}